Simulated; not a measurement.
{"formula": "CdCr2O4", "space_group": "Fd-3m", "property": "the optical frequencies, with the atoms that move in each", "method": {"name": "lattice dynamics at Γ, starting from the crystal as relaxed in LDA", "program": "our DFT code", "run_in": "LDA", "as_run": ["Our DFT code calculated the vibrations at Γ by perturbation theory in LDA, for the relaxed crystal, in its magnetic order and averaged over that order's domains."], "in_general": "The harmonic frequencies at the zone centre of the primitive cell are calculated in the ground state's own method and magnetic order, for a metal or an insulator. They leave out the longitudinal shift, anharmonicity and the rest of the zone, so they can't show that a crystal is stable. Against 15 or more crystals' measurements, r²SCAN's and HSE06's highest frequency was typically 2 or 3% off, more if soft. Our DFT code gives the force constants, or VASP the forces on displaced atoms, from which our own scripts take them. The scripts impose the crystal's symmetry and the acoustic sum rule, and find the modes."}, "notes": ["Our DFT code calculated the vibrations at Γ by perturbation theory in LDA, for the relaxed crystal, in its magnetic order and averaged over that order's domains."], "values": {"lowest_optical_vibration_at_Γ_in_cm⁻¹": 131, "highest_vibration_at_Γ_without_the_longitudinal_shift_in_cm⁻¹": 682}, "structure": {"origin_choice": 2, "cell": {"a": 8.455}, "sites": [["Cd", "8a", 0.125, 0.125, 0.125], ["Cr", "16d", 0.5, 0.5, 0.5], ["O", "32e", 0.2686, 0.2686, 0.2686]], "relaxed_in": "LDA", "starting_structure": "a measured one from the Crystallography Open Database"}, "notes_on_the_results": {"notes": ["Optical vibrations at Γ in cm⁻¹, each with the element that has the largest share of its kinetic energy: 131 (×3, 96% Cd), 134 (×3, 47% Cd), 190 (×3, 72% Cr), 273 (×2, 94% Cr), 332 (×3, 78% Cr), 412 (×3, 100% O), 414 (93% Cr), 426 (×3, 72% O), 445 (×2, 100% O), 446 (×2, 94% O), 473 (×3, 64% O), 487 (×3, 98% O), 589 (×3, 98% O), 602 (×3, 84% O), 658 (93% O), 682 (100% O). In a polar crystal these are the transverse frequencies.", "Each element's frequency in cm⁻¹, if one of its atoms moved in every primitive cell, all in step, with the other atoms held, as a root mean square over sites and directions: Cd 165, Cr 324 and O 487. The root mean square of all the frequencies at Γ, with the three acoustic ones as zero, is 412 cm⁻¹."]}, "run_times": {"this_calculation": ["Our DFT code, LDA DFPT Γ-point phonons with their ground state (28 atoms, 72 k-points, spin-polarised): 11 min on 16 vCPUs (AMD EPYC)."]}}